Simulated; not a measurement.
{"formula": "NdOs2Si2", "space_group": "I4/mmm", "property": "electric field gradients and quadrupole couplings", "method": {"name": "r²SCAN", "program": "our DFT code", "known_error": "These runs use's own PAW data, which differ from the ground state's."}, "notes": ["The gradients are for atoms at rest. Vzz is the tensor's principal value of largest size. A coupling is the size of eQVzz/h, for the isotope's tabulated quadrupole moment Q (Stone, IAEA, INDC(NDS)-0833, 2021).", "Spin–orbit coupling is left out, which can move the gradients at and beside Os. In our tests it moved some heavy elements' by next to nothing, and Bi's in Bi₂Se₃ by over half.", "We haven't compared a gradient at Os with measurement, so the known error doesn't cover it.", "In our tests on five metals of lanthanides with 4f in the core, each relaxed in both codes, our DFT code's and VASP's gradients at atoms other than the lanthanide and Pt differed by up to a quarter, and small ones and their asymmetries by more.", "Any hyperfine field from the 4f moments of Nd is left out.", "The remaining notes are on the crystal's structure and ground state.", "Nd is calculated as trivalent, with its 4f electrons held in the core, so their moment and levels are left out. Its PAW file is pslibrary's, regenerated with an added f projector that was set by agreement with VASP.", "The ground state's values with spin–orbit coupling are our DFT code's without it, plus the changes that VASP finds in r²SCAN, since our DFT code can't add it with our PAW files that hold 4f electrons in the core."], "caution": "Some of these results are doubtful; see the notes after them.", "structure": {"cell": {"a": 4.201, "c": 9.852}, "sites": [["Nd", "2a", 0, 0, 0], ["Os", "4d", 0, 0.5, 0.25], ["Si", "4e", 0, 0, 0.3658]], "relaxed_in": "r²SCAN", "starting_structure": "a calculated one from the Materials Project"}, "values": {"sites": {"Nd": {"Vzz_1e21_V_per_m2": null}, "Os": {"Vzz_1e21_V_per_m2": 18.7, "asymmetry": 0.0, "Vzz_axis": "along c", "isotope": "189Os", "quadrupole_coupling_size_MHz": 389, "highest_NQR_line_MHz": 194}, "Si": {"Vzz_1e21_V_per_m2": 2.71, "asymmetry": 0.0}}}, "ground_state": {"method": "r²SCAN", "program": "our DFT code", "energy_above_hull_meV_per_atom": 0, "magnetic_order_without_4f_moments": "none"}, "notes_on_the_results": {"notes": ["In 10²¹ V/m², Vzz comes out as −18.8 (asymmetry 0.00) at Nd. That isn't given as a value, since the 4f electrons are frozen as a round shell, which leaves out their own gradient.", "By Löwdin's projections in our DFT code, Os's d orbitals hold 7.26 electrons, and dxy + dx²−y² − (dxz + dyz)/2 − dz² is −0.18, with z along the axis of Vzz. These counts move charge from anions to cations, so they compare only between sites with like neighbours, and to about 0.03 electron. A positive imbalance makes Vzz more positive, but uneven p orbitals, which aren't counted, often outweigh it.", "At Si, a coarser mesh of k-points may change the gradient by up to a quarter, or by 0.04 × 10²¹ V/m² where it is small."]}, "run_times": {"this_property": ["Our DFT code, r²SCAN single point with electric field gradients (5 atoms, 4,800 k-points): 43 s on 4 vCPUs (Intel Xeon).", "Our DFT code, r²SCAN single point with electric field gradients on a coarser k-mesh as a check (5 atoms, 2,025 k-points): 18 s on 4 vCPUs (Intel Xeon).", "Our DFT code, r²SCAN single point (5 atoms, 1,125 k-points): 9 s on 4 vCPUs (AMD EPYC).", "Together these used 4.7 vCPU-minutes."]}}